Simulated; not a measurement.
{"formula": "K2Co2PdO6", "space_group": "C2/m", "property": "band gap", "method": {"name": "HSE06, without phonons or spin–orbit coupling, but for the values that name the coupling", "program": "dft", "known_error": "In our tests on eight compounds of Cr, Fe, Co or Ni without moments, HSE06's gap was always wider than the measured one, by 0.5 to 2.3 eV, about as much as it lay above plain r²SCAN's."}, "notes": ["If this gap lies between the filled and the empty d levels of Co, HSE06 may overstate it, since in pyrite it sets such levels over 1 eV farther apart than GW does (Zhang and Jiang, 2021, Front. Chem. 9, 747972).", "HSE06's band edges were sought on its k-mesh, at points where the ground state's bands lie at or near their edges, and where its own levels pointed to a narrower gap. So a place that symmetry doesn't fix is usually taken from those bands, and is only rough.", "Coordinates of k are in the reciprocal axes of the conventional cell."], "values": {"band_gap_eV": 3.49, "gap_type": "indirect", "valence_top_at": "near k = (0.29, 0.04, −0.57)", "conduction_bottom_at": "near k = (0.53, 0, −0.5)", "least_direct_gap_eV": 3.62, "least_direct_gap_at": "near k = (0.42, 0.04, −0.48)", "band_gap_with_spin_orbit_eV": 3.49}, "structure": {"cell": {"a": 5.079, "b": 8.812, "c": 6.277, "beta": 105.48}, "sites": [["K", "4g", 0, 0.1662, 0], ["Co", "4h", 0, 0.3338, 0.5], ["Pd", "2c", 0, 0, 0.5], ["O", "4i", 0.2908, 0, 0.3363], ["O", "8j", 0.2256, 0.1719, 0.6625]], "relaxed_in": "r²SCAN+U (U = 2.3 eV on Co)", "starting_structure": "a guess, made by putting other elements into another crystal's structure, and relaxing or resizing it with learned potentials"}, "ground_state": {"method": "r²SCAN+U", "program": "dft", "energy_above_hull_meV_per_atom": 0, "band_gap_eV": 2.23, "magnetic_order": "none"}, "notes_on_the_results": {"notes": ["Spin–orbit coupling doesn't change the gap in r²SCAN on this structure, and so is taken not to change HSE06's."]}, "run_times": {"this_property": ["HSE06 single point with band energies (11 atoms, 80 k-points, bands at 9 k-points): 13 s on 16 vCPUs (AMD EPYC).", "r²SCAN single point, 2 runs (11 atoms): 7 s (80 k-points) and 21 s (320 k-points) on 4 vCPUs (Intel Xeon).", "r²SCAN single point with band energies, 2 runs (11 atoms, 80 k-points): 19 s (bands at 56 k-points) and 26 s (bands at 116 k-points) on 4 vCPUs (Intel Xeon).", "r²SCAN+SOC single point with band energies (11 atoms, 80 k-points, with a search for the band edges over many further k-points): 12 s on 16 vCPUs (AMD EPYC).", "Together these used 12 vCPU-minutes.", "Of these, the runs added for a hybrid functional (methods run: HSE06) used 3.5 vCPU-minutes.", "Of these, the runs added for a study of the band edges with spin–orbit coupling (methods run: r²SCAN, r²SCAN+SOC) used 8.1 vCPU-minutes.", "A calculation may also rest on runs that weren't added for it."]}}